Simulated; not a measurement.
{"formula": "SrRu2Ga5", "space_group": "Immm", "property": "Mössbauer parameters", "of": {"nucleus": "99Ru"}, "method": {"name": "r²SCAN", "program": "dft", "known_error": "In our tests its isomer shifts missed 11 measured ones by 0.06 mm/s on average, of a range of 1.9."}, "notes": ["The parameters are for atoms at rest. Velocities are for the γ ray of 89.4 keV. The coupling is eQVzz, for the excited level's tabulated quadrupole moment Q of +231 mb (Stone, IAEA, INDC(NDS)-0833, 2021).", "The isomer shift is against Ru metal, from the density at the nucleus by a straight line that is fitted to the measured shifts of 11 sites. Four of those are complex ions, which we calculated in salts of our own choice. We haven't compared this nucleus's calculated couplings with measured ones.", "Where the asymmetry is near 1, the signs and Vzz's axis say little."], "values": {"sites": {"Ru": {"isomer_shift_mm_per_s": -0.3, "quadrupole_coupling_mm_per_s": -0.4, "Vzz_1e21_V_per_m2": -5.16, "asymmetry": 0.83, "Vzz_axis": "along c (towards a neighbouring Ga)"}}}, "structure": {"cell": {"a": 3.986, "b": 7.122, "c": 10.48}, "sites": [["Sr", "2a", 0, 0, 0], ["Ru", "4j", 0.5, 0, 0.2707], ["Ga", "2d", 0.5, 0, 0.5], ["Ga", "8l", 0, 0.1965, 0.347]], "relaxed_in": "r²SCAN", "starting_structure": "a calculated one from the Alexandria database"}, "ground_state": {"method": "r²SCAN", "program": "dft", "energy_above_hull_meV_per_atom": 114, "magnetic_order": "none"}, "notes_on_the_results": {"notes": ["By Löwdin's projections, Ru's d orbitals hold 7.59 electrons, and dxy + dx²−y² − (dxz + dyz)/2 − dz² is +0.06, with z along the axis of Vzz. These counts move charge from anions to cations, so they compare only between sites with like neighbours, and to about 0.03 electron. A positive imbalance makes Vzz more positive, but uneven p orbitals, which aren't counted, often outweigh it."]}, "run_times": {"this_property": ["r²SCAN single point with electric field gradients, 2 runs (8 atoms): 10 s (1,296 k-points) and 18 s (3,072 k-points) on 16 vCPUs (Intel Xeon).", "r²SCAN single point (8 atoms, 640 k-points): 42 s on 4 vCPUs (Intel Xeon).", "Together these used 10 vCPU-minutes."]}}